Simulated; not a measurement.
{"formula": "TlCuCrS3", "space_group": "P2_1/m", "property": "magnetic ground state among collinear orders", "method": {"name": "r²SCAN", "program": "dft", "known_error": "On metals of V to Ni other than oxides and halides in our tests, it told rightly whether a magnet has a net moment or is an antiferromagnet in 82 of 96, made strong magnets' net moments 14% too large on average, and gave moments to 13 of 22 that have no magnetic order. Its competing phases and elements may have used any of our builds. Put on one zero, their energies agreed within 0.13 meV per atom in nine of ten, but about one magnetic run in fifty ended in another state."}, "notes": ["The moments are spins alone, and a site's is that within a sphere whose radius is about 0.4 of its atom's shortest bond.", "A label such as S1 counts that element's sites, in the structure's order.", "The values with spin–orbit coupling rest on a further run, with no atom moved and the spins started along c. All the others leave it out.", "The polarisation is averaged over about 0.1 eV.", "Moments that are too large can reverse the polarisation's sign, as they do in iron.", "In our tests r²SCAN made most magnetic metals' net moments too large, a few by over half. A weak moment can be several times too large, and even a large one may not be real.", "Without a U, r²SCAN can turn an insulating sulfide or selenide with moments into a metal, as r²SCAN did GaV₄S₈ in our tests, though most such metals had no gap in HSE06 either."], "caution": "Some of these results are doubtful; see the notes after them.", "structure": {"cell": {"a": 8.084, "b": 3.601, "c": 9.09, "beta": 113.04}, "sites": [["Tl", "2e", 0.2341, 0.25, 0.2487], ["Cu", "2e", 0.0806, 0.25, 0.6029], ["Cr", "2e", 0.6807, 0.25, 0.1485], ["S", "2e", 0.1228, 0.25, 0.8638], ["S", "2e", 0.5259, 0.25, 0.8662], ["S", "2e", 0.7727, 0.25, 0.4413]], "relaxed_in": "r²SCAN", "starting_structure": "a calculated one from the Alexandria database"}, "values": {"magnetic_order": "ferromagnetic", "kind_of_order_is_decided_in_this_method": true, "net_moment_μB_per_formula_unit": 2.31, "magnetisation_T": 0.22, "site_moments_μB": {"Cu": -0.14, "Cr": 2.64, "S1": -0.11, "S2": -0.14, "S3": -0.13}, "spin_polarisation_at_fermi_level_percent": 48, "with_spin_orbit": {"sizes_of_spin_moments_μB": {"Cr": 2.64}, "net_spin_moment_μB_per_formula_unit": 2.28}, "without_it_on_the_same_k_points": {"sizes_of_spin_moments_μB": {"Cr": 2.64}, "net_spin_moment_μB_per_formula_unit": 2.28}, "list_of_orders": [{"order": "parallel spins", "energy_meV_per_magnetic_atom": 0}, {"order": "spins opposed in none of the Cr–Cr pairs at 3.60 Å, none at 6.70 Å and all at 6.93 Å", "energy_meV_per_magnetic_atom": 10.6}, {"order": "spins opposed in none of the Cr–Cr pairs at 3.60 Å, all at 6.70 Å and none at 6.93 Å", "energy_meV_per_magnetic_atom": 39}, {"order": "spins opposed in none of the Cr–Cr pairs at 3.60 Å, all at 6.70 Å and all at 6.93 Å", "energy_meV_per_magnetic_atom": 40}]}, "ground_state": {"method": "r²SCAN", "program": "dft", "energy_above_hull_meV_per_atom": 41}, "notes_on_the_results": {"notes": ["By their coarse meshes of k-points, the list's energies can be several meV off.", "This is the lowest state found from 11 collinear starts. The list's distances and energies, per Cr, are from rougher runs with fewer k-points, on the structure relaxed from parallel spins. With the two compared states relaxed and with the full k-points, the best other state lies 10.8 meV per Cr higher. The list leaves out further states, from +41 up."]}}